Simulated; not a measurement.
{"formula": "GdFeO3", "space_group": "Pnma", "property": "the elastic constants, and the bulk, shear and Young's moduli", "method": {"name": "small strains, starting from the crystal as relaxed in revPBE", "program": "our DFT code", "run_in": "revPBE", "as_run": ["Our DFT code strained the relaxed crystal, in revPBE."], "in_general": "The cell is strained slightly along each independent direction, its atoms are relaxed, and the elastic constants are read from the stresses, in the ground state's own method and magnetic order. The moduli are Hill's means for a dense polycrystal at 0 K. They say how a perfect crystal gives at first, and nothing of when it yields or breaks. Our DFT code, VASP or ABINIT gives the forces and stresses, and our own scripts fit the constants to them. Outside our DFT code they also relax the atoms, and they correct VASP's stress for its cutoff."}, "notes": ["Our DFT code strained the relaxed crystal, in revPBE."], "values": {"bulk_modulus_in_GPa": 155, "shear_modulus_in_GPa": 66, "Young's_modulus_in_GPa": 173}, "structure": {"cell": {"a": 5.709, "b": 7.765, "c": 5.391}, "sites": [["Gd", "4c", 0.0676, 0.25, 0.4816], ["Fe", "4a", 0, 0, 0], ["O", "4c", 0.4634, 0.25, 0.6072], ["O", "8d", 0.1963, 0.5555, 0.697]], "relaxed_in": "revPBE", "starting_structure": "a measured one from the Crystallography Open Database"}, "notes_on_the_results": {"notes": ["Elastic constants in GPa (atoms relaxed under strains of about 1%, x along a and y in the plane of a and b, averaged over magnetic domains): C₁₁ = 240, C₁₂ = 126, C₁₃ = 113, C₂₂ = 212, C₂₃ = 109, C₃₃ = 249, C₄₄ = 71.4, C₅₅ = 54.3, C₆₆ = 94.3.", "A polycrystal, by Hill's mean: bulk modulus 155 GPa, shear modulus 65.8 GPa, Young's modulus 173 GPa, Poisson's ratio 0.31."]}, "run_times": {"this_calculation": ["Our DFT code, revPBE relaxation in a fixed cell for the elastic constants, 9 runs (20 atoms, 240 k-points, spin-polarised): from 3.9 min (5 steps) to 14 min (8 steps) on 16 vCPUs, summing to 66 min."]}}